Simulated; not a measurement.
{"formula": "Ba3InBi", "space_group": "C2/m", "property": "electric field gradients and quadrupole couplings", "method": {"name": "r²SCAN+rVV10", "program": "dft", "known_error": "In our tests on 74 crystals, 83 quadrupole couplings of various elements lay typically 10% from the measured ones, and within 25% four times in five, though small ones can be far off."}, "notes": ["The gradients are for atoms at rest. Vzz is the tensor's principal value of largest size. A coupling is the size of eQVzz/h, for the isotope's tabulated quadrupole moment Q (Stone, IAEA, INDC(NDS)-0833, 2021, and for Bi arXiv:2503.19488). A site's number counts its element's sites in the structure's order. The gradients are calculated with harder PAW data than usual, which can change the gradients at elements other than Bi by about a tenth.", "Spin–orbit coupling is left out, which can move the gradients at and beside In and Bi. In our tests it moved some heavy elements' by next to nothing, and Bi's in Bi₂Se₃ by over half."], "caution": "Some of these results are doubtful; see the notes after them.", "values": {"sites": {"Ba1": {"Vzz_1e21_V_per_m2": -6.6, "asymmetry": 0.37, "isotope": "137Ba", "quadrupole_coupling_size_MHz": 37.7, "highest_NQR_line_MHz": 19.3}, "Ba2": {"Vzz_1e21_V_per_m2": 20.2, "asymmetry": 0.31, "isotope": "137Ba", "quadrupole_coupling_size_MHz": 115, "highest_NQR_line_MHz": 58.6}, "Ba3": {"Vzz_1e21_V_per_m2": -6.51, "asymmetry": 0.55, "isotope": "137Ba", "quadrupole_coupling_size_MHz": 37.2, "highest_NQR_line_MHz": 19.5}, "In": {"Vzz_1e21_V_per_m2": 7.97, "asymmetry": 0.25, "isotope": "115In", "quadrupole_coupling_size_MHz": 149, "highest_NQR_line_MHz": 24.7}, "Bi": {"Vzz_1e21_V_per_m2": 12.9, "asymmetry": 0.06, "Vzz_axis": "at 58° to its shortest bond (to Ba)", "isotope": "209Bi", "quadrupole_coupling_size_MHz": 132, "highest_NQR_line_MHz": 22.0}}}, "structure": {"cell": {"a": 12.726, "b": 5.427, "c": 12.291, "beta": 98.31}, "sites": [["Ba", "4i", 0.0966, 0, 0.3959], ["Ba", "4i", 0.2602, 0, 0.7275], ["Ba", "4i", 0.4021, 0, 0.0984], ["In", "4i", 0.4082, 0, 0.4109], ["Bi", "4i", 0.123, 0, 0.1114]], "relaxed_in": "r²SCAN+rVV10", "starting_structure": "a calculated one from the Alexandria database"}, "ground_state": {"method": "r²SCAN+rVV10", "program": "dft", "energy_above_hull_meV_per_atom": 123, "magnetic_order": "none"}, "notes_on_the_results": {"notes": ["By Löwdin's projections, Bi's p orbital along the axis of Vzz holds 1.21 electrons, and the two across it 1.29 each on average. These counts move charge from anions to cations, so they compare only between sites with like neighbours, and to about 0.03 electron. In our tests an imbalance of under 0.2 electron followed the gradient poorly.", "At Ba1, Ba2, Ba3 and In, a coarser mesh of k-points may change the gradient by up to a quarter, or by 0.04 × 10²¹ V/m² where it is small."]}, "run_times": {"this_property": ["r²SCAN+rVV10 single point with electric field gradients, 2 runs (10 atoms, 800 eV cutoff): 64 s (480 k-points) and 1.7 min (1,080 k-points) on 16 vCPUs (AMD EPYC).", "r²SCAN+rVV10 single point (10 atoms, 243 k-points): 26 s on 16 vCPUs (Intel Xeon).", "Together these used 52 vCPU-minutes."]}}